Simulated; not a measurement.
{"formula": "BaS2O7", "space_group": "P-1", "property": "surface energy and band edges", "of": {"face": "(0 0 1)", "termination": "half a plane of Ba, with 3 O at 1.39 Å beneath it as cut"}, "method": {"name": "r²SCAN on a slab, with HSE06 for the band edges that are marked so", "program": "dft", "known_error": "In our tests on ten faces, ionisation energies were on average 0.4 eV off in HSE06 and 0.8 in r²SCAN, and up to 1.1 and 1.7 too low (MgO), and seven faces' affinities 0.3 and 0.4 eV off on average, and up to 0.9 and 1.2; the surface energy is untested."}, "notes": ["The band edges are the crystal's own, and leave out the face's states in the gap.", "The cut leaves half of one plane on each side, and a face that ends in a whole plane can have very different values.", "The cut breaks 12.6 Ba–O (2.73 to 3.36 Å) bonds per nm², for the two new faces together.", "The slab is bare and stoichiometric. A learned potential (PET-OMat) chose its cut and starting positions, from which r²SCAN relaxed it, with its middle held. A reconstruction may have been missed.", "The remaining notes are on the crystal's structure and ground state.", "The gap in r²SCAN is typically 20 to 30% too narrow, by our tests."], "caution": "Some of these results are doubtful; see the notes after them.", "values": {"surface_energy_J_per_m2": 0.36, "ionisation_energy_eV": 6.58, "electron_affinity_eV": 0.64, "ionisation_energy_hse06_eV": 7.47, "electron_affinity_hse06_eV": 0.45, "gap_at_face_eV": 5.81, "empty_surface_states_below_conduction_bottom_eV": 0.14, "tensile_surface_stress_averaged_over_directions_N_per_m": 0.1, "outer_atoms_move_out_from_slab_middle_A": {"Ba": -0.92}}, "structure": {"cell": {"a": 5.203, "b": 8.054, "c": 10.243, "alpha": 99.61, "beta": 103.27, "gamma": 109.13}, "sites": [["Ba", "1a", 0, 0, 0], ["Ba", "1h", 0.5, 0.5, 0.5], ["S", "2i", -0.0052, 0.6928, 0.2774], ["S", "2i", 0.1706, 0.6927, 0.78], ["O", "2i", 0.0023, 0.8016, 0.1785], ["O", "2i", 0.1915, 0.2948, 0.6405], ["O", "2i", -0.1071, 0.7045, 0.774], ["O", "2i", 0.1731, 0.5176, 0.8347], ["O", "2i", 0.268, 0.6965, 0.3518], ["O", "2i", 0.2124, 0.6653, 0.6444], ["O", "2i", 0.3996, 0.8409, 0.8898]], "relaxed_in": "r²SCAN", "starting_structure": "a guess, made by putting other elements into another crystal's structure, and relaxing or resizing it with learned potentials", "slab": {"atoms": 120, "thickness_A": 28.9, "surface_cell": {"a": 8.05, "b": 10.41, "gamma": 70.9}}}, "ground_state": {"method": "r²SCAN", "program": "dft", "energy_above_hull_meV_per_atom": 14, "magnetic_order": "none"}, "notes_on_the_results": {"notes": ["Relaxing moves O atoms by up to 1.6 Å, so the values are of a face that has rearranged, and may no longer end as it was cut.", "Another cut of this face, which the learned potential puts about as low or lower, wasn't calculated to the end or failed a check.", "The remaining notes are on the crystal's structure and ground state.", "The crystal's relaxation moved far from the starting structure."]}, "run_times": {"this_property": ["The learned potential PET-OMat, first guess at the structure, which DFT may not use (20 atoms): 12 s on 4 vCPUs (Intel Xeon).", "The learned potential PET-OMat, screening and relaxations of candidate slabs, 3 runs (at most 128 atoms): from 2.6 min (1 face) to 12 min (12 faces) on 16 vCPUs, summing to 20 min.", "r²SCAN relaxation in a fixed cell, 8 runs (cell with vacuum): from 2.1 min (40 atoms, 8 k-points, 8 steps) to 45 min (120 atoms, 4 k-points, 20 steps) on 16 vCPUs, summing to 1.8 h.", "r²SCAN single point, 13 runs: from 6 s (20 atoms, 42 k-points) to 3.0 min (120 atoms, 6 k-points, cell with vacuum) on 16 vCPUs, summing to 13 min.", "r²SCAN single point (20 atoms, 32 k-points): 17 s on 4 vCPUs (Intel Xeon).", "r²SCAN single point with band energies, 4 runs (cell with vacuum): from 2.8 min (60 atoms, 8 k-points, bands at 22 k-points) to 11 min (120 atoms, 6 k-points, bands at 17 k-points) on 16 vCPUs, summing to 30 min.", "r²SCAN single point with band energies, 2 runs (20 atoms, bands at 1 k-point): 13 s (18 k-points) and 18 s (24 k-points) on 4 vCPUs (Intel Xeon).", "HSE06 single point with band energies (20 atoms, 18 k-points, bands at 3 k-points): 2.0 min on 16 vCPUs (AMD EPYC).", "HSE06 single point, 2 runs (cell with vacuum): 20 min (40 atoms, 6 k-points) and 21 min (60 atoms, 2 k-points) on 16 vCPUs (AMD EPYC).", "HSE06 single point (80 atoms, 4 k-points, cell with vacuum): 38 min on 32 vCPUs (AMD EPYC).", "Together these used 77 vCPU-hours.", "These runs were for 4 cuts of its faces together."]}}